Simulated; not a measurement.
{"formula": "SnNbTe2", "space_group": "P-6m2", "property": "Mössbauer parameters", "of": {"nucleus": "119Sn"}, "method": {"name": "r²SCAN+rVV10", "program": "dft", "known_error": "In our tests its isomer shifts missed 27 measured ones by 0.12 mm/s on average, and its splittings were typically a quarter off, and too large for tin(II)."}, "notes": ["The parameters are for atoms at rest. Velocities are for the γ ray of 23.87 keV. The splitting has the sign of eQVzz, for the excited level's tabulated quadrupole moment Q of −132 mb (Stone, IAEA, INDC(NDS)-0833, 2021).", "The isomer shift is against CaSnO₃ or SnO₂, from the density at the nucleus by a straight line that is fitted to the measured shifts of 27 sites. How well it ranks similar crystals hasn't been tested.", "Spin–orbit coupling is left out, which can move the gradients at and beside Sn and Te. In our tests it moved some heavy elements' by next to nothing, and Bi's in Bi₂Se₃ by over half."], "values": {"sites": {"Sn": {"isomer_shift_mm_per_s": 3.15, "quadrupole_splitting_mm_per_s": -0.82, "Vzz_1e21_V_per_m2": 9.89, "asymmetry": 0, "Vzz_axis": "along c (towards a neighbouring Te)"}}}, "structure": {"cell": {"a": 3.623, "c": 9.904}, "sites": [["Sn", "1a", 0, 0, 0], ["Nb", "1d", "1/3", "2/3", 0.5], ["Te", "2g", 0, 0, 0.3162]], "relaxed_in": "r²SCAN+rVV10", "starting_structure": "a calculated one from the Alexandria database"}, "ground_state": {"method": "r²SCAN+rVV10", "program": "dft", "energy_above_hull_meV_per_atom": 115, "magnetic_order": "none"}, "notes_on_the_results": {"notes": ["By Löwdin's projections, Sn's valence shell holds 1.81 s and 2.16 p electrons, of which the p orbital along the axis of Vzz holds 0.62 electrons, and the two across it 0.77 each on average. These counts move charge from anions to cations, so they compare only between sites with like neighbours, and to about 0.03 electron. In our tests an imbalance of under 0.2 electron followed the gradient poorly. In a few test crystals an s electron was worth about +3.6 mm/s of shift, and a p electron −0.4."]}, "run_times": {"this_property": ["r²SCAN+rVV10 single point with electric field gradients, 2 runs (4 atoms): 12 s (4,761 k-points) and 20 s (11,532 k-points) on 16 vCPUs (AMD EPYC).", "r²SCAN+rVV10 single point (4 atoms, 2,268 k-points): 26 s on 4 vCPUs (AMD EPYC).", "Together these used 10 vCPU-minutes."]}}